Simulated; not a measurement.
{"formula": "Ge5Te4S", "space_group": "Imm2", "property": "infrared spectrum", "method": {"name": "r²SCAN+rVV10, from the harmonic vibrations at Γ and the Born charges, with the response to a field in r²SCAN", "program": "dft", "known_error": "In our tests of r²SCAN on 200 measured infrared and Raman lines of 41 crystals, half of the frequencies were within 1.6% and nine in ten within 7%, soft ones worst, but no intensity was compared with a measurement."}, "notes": ["By symmetry, the optical modes are 4A2, seen in Raman spectra alone; and 9A1 + 5B1 + 9B2, seen in both Raman and infrared spectra.", "Only a few kinds of bond are examined in naming a mode's motion, so it may also stretch others.", "The lines are at their harmonic, transverse frequencies, and a negative one is imaginary. Stability away from Γ wasn't calculated. Intensities are areas, averaged over directions and for a mole of the formula as it's written. A relative one has the largest as 100, and is null where symmetry forbids the line. Brackets give the direction of the field that is absorbed. Only the main shares of the kinetic energy are given.", "The values leave out spin–orbit coupling."], "caution": "Some of these results are doubtful; see the notes after them.", "structure": {"cell": {"a": 4.07, "b": 29.217, "c": 4.345}, "sites": [["Ge", "2a", 0, 0, 0], ["Ge", "4d", 0, 0.2, 0.0633], ["Ge", "4d", 0, 0.4055, 0.0676], ["Te", "4d", 0, 0.099, 0.1328], ["Te", "4d", 0, 0.3021, 0.1307], ["S", "2b", 0, 0.5, 0.1501]], "relaxed_in": "r²SCAN+rVV10", "starting_structure": "a calculated one from the Alexandria database"}, "values": {"infrared_active_lines": 23, "strongest_line_cm-1": null, "as_calculated_for_the_unstable_structure": {"strongest_line_cm-1": 109, "its_intensity_km_per_mol": 3168, "total_intensity_km_per_mol": 10153, "highest_polar_longitudinal_frequency_cm-1": 229, "lines": [{"frequency_cm-1": -68, "symmetry": "B2 (∥ b)", "relative_intensity": 83, "raman_active": true, "kinetic_energy": "Ge 66%, S 22%", "motion": "stretches Ge–S"}, {"frequency_cm-1": 37, "symmetry": "A2", "relative_intensity": null, "raman_active": true, "kinetic_energy": "Te 63%, Ge 37%"}, {"frequency_cm-1": 38, "symmetry": "B2 (∥ b)", "relative_intensity": 0, "raman_active": true, "kinetic_energy": "Te 65%, Ge 35%"}, {"frequency_cm-1": 41, "symmetry": "B1 (∥ a)", "relative_intensity": 0, "raman_active": true, "kinetic_energy": "Ge 54%, Te 41%"}, {"frequency_cm-1": 43, "symmetry": "A1 (∥ c)", "relative_intensity": 0, "raman_active": true, "kinetic_energy": "Ge 49%, Te 43%"}, {"frequency_cm-1": 58, "symmetry": "A2", "relative_intensity": null, "raman_active": true, "kinetic_energy": "Te 54%, Ge 46%"}, {"frequency_cm-1": 60, "symmetry": "B1 (∥ a)", "relative_intensity": 4, "raman_active": true, "kinetic_energy": "Ge 77%, Te 22%"}, {"frequency_cm-1": 63, "symmetry": "B2 (∥ b)", "relative_intensity": 0, "raman_active": true, "kinetic_energy": "Te 63%, Ge 37%"}, {"frequency_cm-1": 65, "symmetry": "A1 (∥ c)", "relative_intensity": 0, "raman_active": true, "kinetic_energy": "Ge 97%"}, {"frequency_cm-1": 71, "symmetry": "A1 (∥ c)", "relative_intensity": 0, "raman_active": true, "kinetic_energy": "Ge 53%, Te 32%, S 15%"}, {"frequency_cm-1": 85, "symmetry": "B2 (∥ b)", "relative_intensity": 46, "raman_active": true, "kinetic_energy": "Te 52%, Ge 45%"}, {"frequency_cm-1": 86, "symmetry": "A1 (∥ c)", "relative_intensity": 0, "raman_active": true, "kinetic_energy": "Te 78%, Ge 22%"}, {"frequency_cm-1": 93, "symmetry": "A1 (∥ c)", "relative_intensity": 0, "raman_active": true, "kinetic_energy": "Te 75%, Ge 25%"}, {"frequency_cm-1": 94, "symmetry": "B2 (∥ b)", "relative_intensity": 14, "raman_active": true, "kinetic_energy": "Te 67%, Ge 33%"}, {"frequency_cm-1": 107, "symmetry": "B2 (∥ b)", "relative_intensity": 2, "raman_active": true, "kinetic_energy": "Ge 63%, S 30%"}, {"frequency_cm-1": 109, "symmetry": "B1 (∥ a)", "relative_intensity": 100, "raman_active": true, "kinetic_energy": "Ge 49%, S 31%, Te 20%"}, {"frequency_cm-1": 112, "symmetry": "B1 (∥ a)", "relative_intensity": 1, "raman_active": true, "kinetic_energy": "S 44%, Te 28%, Ge 28%", "motion": "stretches Ge–S"}, {"frequency_cm-1": 124, "symmetry": "A2", "relative_intensity": null, "raman_active": true, "kinetic_energy": "Ge 62%, Te 38%"}, {"frequency_cm-1": 124, "symmetry": "A2", "relative_intensity": null, "raman_active": true, "kinetic_energy": "Ge 56%, Te 44%"}, {"frequency_cm-1": 127, "symmetry": "B1 (∥ a)", "relative_intensity": 1, "raman_active": true, "kinetic_energy": "Ge 53%, Te 32%, S 15%"}, {"frequency_cm-1": 132, "symmetry": "A1 (∥ c)", "relative_intensity": 0, "raman_active": true, "kinetic_energy": "Ge 56%, Te 43%"}, {"frequency_cm-1": 143, "symmetry": "A1 (∥ c)", "relative_intensity": 43, "raman_active": true, "kinetic_energy": "Ge 66%, Te 34%"}, {"frequency_cm-1": 149, "symmetry": "B2 (∥ b)", "relative_intensity": 0, "raman_active": true, "kinetic_energy": "Ge 64%, Te 33%"}, {"frequency_cm-1": 153, "symmetry": "A1 (∥ c)", "relative_intensity": 0, "raman_active": true, "kinetic_energy": "Ge 64%, Te 36%"}, {"frequency_cm-1": 156, "symmetry": "B2 (∥ b)", "relative_intensity": 0, "raman_active": true, "kinetic_energy": "Ge 64%, Te 36%"}, {"frequency_cm-1": 183, "symmetry": "B2 (∥ b)", "relative_intensity": 20, "raman_active": true, "kinetic_energy": "Ge 53%, S 38%"}, {"frequency_cm-1": 226, "symmetry": "A1 (∥ c)", "relative_intensity": 4, "raman_active": true, "kinetic_energy": "S 72%, Ge 28%", "motion": "stretches Ge–S"}]}}, "ground_state": {"method": "r²SCAN+rVV10", "program": "dft", "energy_above_hull_meV_per_atom": 73, "magnetic_order": "none"}, "notes_on_the_results": {"notes": ["The second strongest line, at 68i cm⁻¹, is 83% as strong as the strongest, so a small error could make them change places. No line or strength counts as a value, since the structure is unstable.", "The Born charges, as means over directions and each element's atoms, are 5.01 for Ge, −5.13 for Te and −4.53 for S. A line's dipole needn't follow from the mean Born charges, since their principal values run from 1.43 to 6.95 for Ge, from −6.61 to −3.81 for Te and from −6.66 to −1.92 for S.", "An imaginary frequency means that in r²SCAN+rVV10 the crystal would distort along that vibration. Moving the atoms along the vibration at 68i cm⁻¹ would lower the space group to Cm.", "The remaining notes are on the crystal's structure and ground state.", "In r²SCAN+rVV10, a gap as narrow as this crystal's is often half the real one, or less."]}, "run_times": {"this_property": ["r²SCAN+rVV10 finite-difference Γ-point phonons with their ground state (10 atoms, 192 k-points): 5.4 min on 16 vCPUs (AMD EPYC).", "r²SCAN DFPT permittivity and Born charges with their ground state (10 atoms, 192 k-points, 1,152-point k-mesh for the density and further k-points of its own for the field's response): 3.5 min on 16 vCPUs (AMD EPYC).", "Together these used 2.4 vCPU-hours."]}}